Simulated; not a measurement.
{"formula": "CuAuTe2", "space_group": "C2/m", "property": "orbital make-up of the electronic states", "method": {"name": "r²SCAN+rVV10, with Löwdin's projections of the states", "program": "our DFT code", "known_error": "In our tests on 61 crystals, our DFT code and VASP agreed within 0.05 eV on a centre and 1 point on a share nine times in ten, but another choice of orbitals often changes a share by 10 to 60% of itself, and typically moves a centre by 0.1 eV, or by 0.3 for an early metal's d and 0.7 for a metal's p."}, "notes": ["Our DFT code projects the states on free atoms' orbitals, made orthogonal by Löwdin's method, and our own script averages over energy, so counts and shares are approximate.", "A shell's centre is the mean energy of the middle 80% of its filled states, over all its element's atoms, and its marks are the means around their 10% and 90% points. Its count includes its share of the bonds, so a formally empty shell has one too.", "Energies are from the Fermi level, and states are counted down to −12 eV, or −17 for Te 5s and Te 5p. A shell may have gaps between its marks, so its centre is a mean and needn't be a level. Weight in a distant band can pull a mark far out, and the centre too.", "Densities of states are of both spins, and are converged to about 5%, except beside narrow peaks and in dips. Those at the Fermi level are averaged over about 0.1 eV, so beside a steep edge they take in its tail.", "The rest of the states lies in shells that aren't named, such as most elements' outer s, or in no orbital, as between the atoms. Most metals' empty p shells aren't projected on, so their neighbours' counts and shares take in part of that weight.", "These states are calculated without spin–orbit coupling, which would split Au 5d and Te 5p."], "structure": {"cell": {"a": 7.818, "b": 3.899, "c": 6.645, "beta": 109.59}, "sites": [["Cu", "2a", 0, 0, 0], ["Au", "2d", 0, 0.5, 0.5], ["Te", "4i", 0.322, 0, 0.7734]], "relaxed_in": "r²SCAN+rVV10", "starting_structure": "a calculated one from the Alexandria database"}, "values": {"filled_shells": {"Cu 3d": {"electrons_per_atom": 9.7, "centre_eV": -3.18, "lower_mark_eV": -4.3, "upper_mark_eV": -2.3}, "Au 5d": {"electrons_per_atom": 9.6, "centre_eV": -4.15, "lower_mark_eV": -5.5, "upper_mark_eV": -2.7}, "Te 5s": {"electrons_per_atom": 1.9, "centre_eV": -11.75, "lower_mark_eV": -12.8, "upper_mark_eV": -6.7}, "Te 5p": {"electrons_per_atom": 4.4, "centre_eV": -3.47, "lower_mark_eV": -6.0, "upper_mark_eV": -1.0}}, "states_at_the_fermi_level_per_eV_per_atom": 0.28, "mean_states_per_eV_per_atom_in_ranges_from_the_fermi_level": {"−1.5 to 0 eV": 0.45, "−0.3 to 0 eV": 0.26, "0 to 0.3 eV": 0.32, "0 to 1.5 eV": 0.34}, "shares_at_the_fermi_level_percent": {"Te 5p": 69, "Cu 3d": 11, "Au 5d": 8, "Te 5s": 2, "the rest": 10}, "states_at_the_fermi_level_per_eV_per_atom_of_its_element": {"Cu 3d": 0.12, "Au 5d": 0.091, "Te 5s": 0.012, "Te 5p": 0.39}}, "ground_state": {"method": "r²SCAN+rVV10", "program": "our DFT code", "energy_above_hull_meV_per_atom": 51, "magnetic_order": "none"}, "notes_on_the_results": {"notes": ["Within 1.5 eV of the Fermi level the density of states, per eV and atom and averaged over about 0.1 eV, is highest (0.90) at −1.30 eV. Within 1.5 eV of the Fermi level it is lowest (0.080) at the upper end of that range."]}, "run_times": {"this_property": ["Our DFT code, r²SCAN+rVV10 single point with density of states (4 atoms, 600 k-points, 3,971-point k-mesh for the density of states): 28 s on 16 vCPUs (Intel Xeon)."]}}